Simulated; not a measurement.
{"formula": "CePdAl3", "space_group": "I4mm", "property": "magnetic ground state among collinear orders", "method": {"name": "r²SCAN", "program": "dft", "known_error": "On compounds of Ce, Yb and the actinides in our tests, it told rightly whether a magnet has a net moment or is an antiferromagnet in 29 of 41, and gave moments to 30 of 43 that have no magnetic order."}, "notes": ["The moments are spins alone, and a site's is that within a sphere whose radius is about 0.4 of its atom's shortest bond.", "r²SCAN leaves the 4f electron of trivalent Ce at the Fermi level, which can make an insulator a metal. A partly filled 4f shell has several states in r²SCAN, and a calculation can end in one that is up to 0.1 eV per atom above the lowest.", "r²SCAN can give a metal moments that are too large, or that the real one lacks, and can choose the wrong order.", "The moment on Ce is the spin alone, without the orbital moment, which opposes the spin and is usually larger."], "caution": "Some of these results are doubtful; see the notes after them.", "structure": {"cell": {"a": 4.311, "c": 10.708}, "sites": [["Ce", "2a", 0, 0, 0], ["Pd", "2a", 0, 0, 0.3574], ["Al", "2a", 0, 0, 0.5865], ["Al", "4b", 0, 0.5, 0.2415]], "relaxed_in": "r²SCAN", "starting_structure": "a calculated one from the Open Quantum Materials Database"}, "values": {"magnetic_order": "antiferromagnetic", "kind_of_order_is_decided_in_this_method": false, "net_moment_μB_per_formula_unit": 0.0, "site_moments_μB": {"Ce": [0.91, -0.91]}, "list_of_orders_from_another_structure_or_filling": [{"order": "the ground state's order (spins opposed in half of the Ce–Ce pairs at 4.30 Å and half at 6.15 Å)", "energy_meV_per_magnetic_atom": -55}, {"order": "spins opposed in all of the Ce–Ce pairs at 4.30 Å and half at 6.15 Å", "energy_meV_per_magnetic_atom": -13.3}, {"order": "spins opposed in none of the Ce–Ce pairs at 4.30 Å and all at 6.15 Å", "energy_meV_per_magnetic_atom": -6.1}, {"order": "parallel spins", "energy_meV_per_magnetic_atom": 0}]}, "ground_state": {"method": "r²SCAN", "program": "dft", "energy_above_hull_meV_per_atom": 0}, "notes_on_the_results": {"notes": ["By their coarse meshes of k-points, the list's energies can be several meV off.", "The magnetic order is undecided, since the lowest states are too close to rank with confidence. One of them has a net moment of 0.9 μB per formula unit, and the values are for another. Spins are opposed in half of the Ce–Ce pairs at 4.31 Å and in all at 6.10 Å. The spins form alternating (101) layers, 4.0 Å apart.", "This is the lowest state found from five collinear starts. The list's distances and energies, per Ce, are from rougher runs with fewer k-points, on the structure to which parallel spins first relaxed. With the two compared states relaxed and with the full k-points, this state lies 3.5 meV per Ce below parallel spins. The list leaves out the state without moments, which lies at +104.", "Parallel spins gain 55 meV per Ce by a distortion that changes the crystal's symmetry, to which an opposed order led, and the comparison allows for that. Much of that gain may come from another filling of the f orbitals, and not from the atoms' moves.", "The list is from before parallel spins gained 55 meV per Ce, so its differences hold much of that gain, and aren't couplings of the spins."]}}